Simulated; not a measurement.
{"fragment": "Ru(tmm)", "formula": "RuC4H6", "abbreviations": {"tmm": "trimethylenemethane, C4H6"}, "face": "RuAl(100)", "about": "Part of a network of reactions for the thermal atomic layer deposition of RuAl on itself. The slab was cut from the crystal at rev-vdW-DF2's lattice (a = 2.993 Å), and is 8.8 Å thick, with its lowest 57% of atoms held and Al outermost. In rev-vdW-DF2 it had the lowest surface energy of 8 endings of 5 low-index faces that aren't polar, each in its smallest cell, at chemical potentials midway between those of the film's equilibria with its two neighbouring solids. In rev-vdW-DF2's tests of this slab with Cl, CO and an adatom, a finer k-mesh than the energies' moved an energy of adsorption by up to 0.02 eV (0.9%), a wider cell (where the site was the same) by 0.02 eV (0.9%), and more held layers by 0.02 eV (1.2%), where the percentages are of those energies' mean size.", "method": "Plane-wave PAW DFT. rev-vdW-DF2 made the structures and vibrations, from starts that learned potentials proposed, and r²SCAN+rVV10, optB88-vdW and RPBE are single points on those structures. optB88-vdW is close kin to rev-vdW-DF2, so their agreement shows little, and RPBE has no dispersion, so it binds large fragments too weakly. A star marks what is adsorbed. Each fragment is alone in its cell on a clean face, where a film that grows is crowded and rough. Energies are electronic, with no zero-point energy unless they say so. The slab is Al48Ru36, with its lowest 48 atoms held, in a cell of 1.07 nm² by 25 Å, with a dipole correction. Its k-mesh is 2×2 shifted for structures and 3×3 for energies, which are extrapolated from a Gaussian smearing of 0.2 eV. Each energy had a search for lower electronic states. rev-vdW-DF2's also tested for a magnet, and the other methods have spin only where it found one. Free molecules and solids were relaxed in rev-vdW-DF2 too, in cells and meshes of their own, and each method has one cutoff for them and the slab. Atoms count as bonded within 1.22 times the sum of their covalent radii plus 0.1 Å, and hollows of different stacking aren't told apart. Wavenumbers are with the slab held still, so by the reduced mass the stretch of a bond to one of its atoms is too low, by up to about half where that atom is much the lighter.", "search": "The learned potential PET-MAD relaxed 112 starts, which were made by docking it at random sites. It then tried 96 changes to the lowest. Another learned potential relaxed 144 more starts. DFT relaxed 5 of the proposed structures.", "known_errors": ["Against 9 binding energies of H, O and small molecules on Ru, Rh and Ir, derived from measurements, the mean absolute error was 0.33 eV (29% of the mean size) in rev-vdW-DF2, 0.49 (43%) in r²SCAN+rVV10, 0.33 (29%) in optB88-vdW and 0.29 (25%) in RPBE. In rev-vdW-DF2, all of them were too strong. RPBE's error is mostly that of NH₃ and two alkanes, which it binds too weakly or not at all. In rev-vdW-DF2, 7 differences between them of over 0.2 eV (0.61 on average) were 25% off, and 100% had the right sign. So rev-vdW-DF2 missed our pass mark (0.2 eV and 25%, with differences under 50% off and 85% right in sign). Trends between faces are barely tested. No measured case had a halogen, a precursor or a large ligand, or was on Mo or a compound.", "In all 26 whole reactions that were checked against tabulated enthalpies (of metal halides, carbonyls and RuO₄), all four methods put the way from the gaseous precursor to the film too far uphill, by a mean 1.6 to 1.9 eV a molecule (47% to 57% of the mean size). Their spread doesn't show this error, and how it's shared among the steps is unknown.", "A random 75 early fragments were searched again, about three times as hard and from another seed. In rev-vdW-DF2 that found a state over 0.1 eV lower (3% of a mean formation energy) in 6 of them, by at most 0.8 eV. The larger ones among them had had about 50 to 65 starts on PET-MAD, where later ones have 112."], "formation_energy_eV": {"reaction": "Ru(solid) + 4 CH4(g) → Ru(tmm)* + 5 H2(g)", "rev-vdW-DF2": 3.99, "r²SCAN+rVV10": 4.54, "optB88-vdW": 3.89, "RPBE": 4.8, "range": "0.91 eV, 21% of their mean size (0.65 eV without RPBE)", "signs": "agree"}, "in_rev-vdW-DF2": {"bonded": "Ru to 4 Al and 1 Ru", "bonds_to_the_slab_Å": {"Ru1–Al(s)": [2.41, 2.43, 2.61, 2.65], "Ru1–Ru(s)": [2.78]}, "own_bonds_Å": {"Ru1–C2": 2.24, "Ru1–C5": 2.07, "C2–C5": 1.44, "Ru1–C6": 2.23, "C5–C6": 1.44, "Ru1–C9": 2.24, "C5–C9": 1.44}, "bader_charge_e": -1.61, "bader_charges_e": {"Ru1": -1.18, "C2": -0.15, "C5": -0.07, "C6": -0.14, "C9": -0.15}, "work_function_eV": {"clean": 3.36, "with_it": 3.68}, "d_band_centre_of_the_bonded_atoms_when_clean_eV": -1.24, "largest_move_of_a_slab_atom_Å": 0.19, "wavenumbers_cm-1": "46 57 70 127 157 166 330 333 375 409 413 717 721 750 754 857 864 895 940 949 1008 1011 1330 1331 1442 1443 1452 3024 3028 3033 3107 3109 3112", "structure_Å": "Ru1 0.00 0.00 1.43; C2 -0.65 1.27 3.16; H3 -0.12 2.22 3.26; H4 -1.73 1.31 3.32; C5 0.05 0.06 3.50; C6 -0.67 -1.15 3.22; H7 -0.16 -2.11 3.36; H8 -1.75 -1.18 3.37; C9 1.44 0.04 3.14; H10 2.00 -0.89 3.30; H11 2.02 0.96 3.24; Ru(s) -0.19 -0.21 -1.34; Al(s) -0.72 1.91 0.12; Al(s) 2.01 0.13 0.12; Al(s) -2.20 -0.63 0.09; Al(s) 0.18 -2.24 0.10"}, "run_times": ["a search for a fragment's poses with the learned potential PET-MAD (95 atoms): 488 s on 16 vCPUs (AMD EPYC).", "relaxations with a learned potential, and not DFT (95 atoms): 13 s on one shared H100.", "rev-vdW-DF2 relaxation of a slab, 6 runs (84 to 95 atoms): 28 to 324 s each on 16 vCPUs (AMD EPYC).", "rev-vdW-DF2 single point on a slab, with a search for lower electronic states, 3 runs (84 to 95 atoms): 19 to 279 s each on 16 vCPUs (AMD EPYC).", "r²SCAN+rVV10 single point on a slab, with a search for lower electronic states, 2 runs (84 to 95 atoms): 89 to 185 s each on 16 vCPUs (AMD EPYC).", "optB88-vdW single point on a slab, with a search for lower electronic states, 2 runs (84 to 95 atoms): 42 to 70 s each on 16 vCPUs (AMD EPYC, Intel Xeon).", "RPBE single point on a slab, with a search for lower electronic states, 2 runs (84 to 95 atoms): 21 to 53 s each on 16 vCPUs (AMD EPYC).", "rev-vdW-DF2 force constants of an adsorbate by finite differences in the DFT code, 2 runs (95 atoms): 484 to 500 s each on 16 vCPUs (AMD EPYC)."]}